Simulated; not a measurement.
{"formula": "LuPtBi", "space_group": "F-43m", "property": "relaxed structure and ground state", "method": {"name": "r²SCAN", "program": "VASP 6.6.1", "in_general": "The crystal is relaxed with density functional theory in VASP, a plane-wave PAW code, using r²SCAN, a meta-GGA functional, with spin. DFT starts from a learned potential's guess (PET-MAD or PET-OMat) where that lies near the starting structure, and from the starting structure too where the guess goes far. A few collinear magnetic orders are tried wherever a moment survives, and the relaxation keeps the starting symmetry unless such an order lowers it. All this is at 0 K, for perfectly ordered crystals, without zero-point energy, spin–orbit coupling, a Hubbard U or long-range dispersion forces. VASP gives the energies, forces and stresses, and our own optimiser moves the atoms and the cell, with the stress corrected for the finite cutoff."}, "structure": {"cell": {"a": 6.629}, "sites": [["Lu", "4a", 0, 0, 0], ["Pt", "4c", 0.25, 0.25, 0.25], ["Bi", "4b", 0.5, 0.5, 0.5]], "relaxed_in": "r²SCAN", "starting_structure": "a calculated one from the Materials Project", "before_relaxation": {"space_group": "F-43m", "cell": {"a": 6.612}, "sites": [["Lu", "4a", 0, 0, 0], ["Pt", "4c", 0.25, 0.25, 0.25], ["Bi", "4b", 0.5, 0.5, 0.5]]}}, "values": {"volume_Å3_per_atom": 24.27, "density_g_per_cm3": 13.21, "formation_energy_eV_per_atom": -1.094, "cohesive_energy_eV_per_atom": 5.17, "band_gap_eV": 0.0, "magnetic_order": "none"}, "notes_on_the_results": {"notes": ["Relaxed LuPtBi: space group F-43m, 3 atoms in the primitive cell, 24.27 Å³ per atom, 13.21 g/cm³", "Neighbours: Lu has 4 Pt at 2.87 Å and 6 Bi at 3.31 Å. Pt has 4 Bi at 2.87 Å and 4 Lu at 2.87 Å. Bi has 4 Pt at 2.87 Å and 6 Lu at 3.31 Å.", "Formation energy: −1.094 eV per atom, from hcp Lu (space group P6_3/mmc, ferromagnetic in r²SCAN, unlike the real metal; the moments lower it by about 25 meV per atom), fcc Pt (space group Fm-3m) and rhombohedral Bi (space group R-3m).", "Magnetism: no moments. No lower state came from starting with parallel spins.", "Band gap (r²SCAN): none, as the valence and conduction bands overlap, by at least 0.09 eV. The density of states at the Fermi level, averaged over about 0.1 eV, is 0.03 per eV per atom."]}, "run_times": {"this_calculation": ["VASP, r²SCAN single point, 3 runs (3 atoms, light settings): from 40 s (4×4×4 k-mesh, spin-polarised) to 69 s (7×7×7 k-mesh, spin-polarised) on 4 vCPUs (Intel Xeon), summing to 2.5 min.", "The learned potential PET-OMat, finite-difference Hessian to precondition DFT's relaxation, 2 runs (3 atoms): 9 to 10 s each on 4 vCPUs (AMD EPYC).", "VASP, r²SCAN relaxation (3 atoms, 7×7×7 k-mesh, 2 steps): 2.4 min on 4 vCPUs (Intel Xeon).", "VASP, r²SCAN relaxation (3 atoms, 12×12×12 k-mesh, 1 step): 69 s on 16 vCPUs (Intel Xeon).", "VASP, r²SCAN single point with band energies (3 atoms, 9×9×9 k-mesh, bands at 281 k-points): 6.2 min on 4 vCPUs (Intel Xeon).", "Together these used 64 vCPU-minutes."]}}